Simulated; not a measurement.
{"formula": "SrYb4Si5O17", "space_group": "P2_1/m", "property": "effective masses", "method": {"name": "r²SCAN without spin–orbit coupling or phonons, as the bare bands' conductivity masses, averaged over each edge's carriers at 300 K", "program": "The DFT code and BoltzTraP2 26.3.1"}, "notes": ["A carrier's mass is the harmonic mean over directions.", "The distance to the next band is the least at one k-point, among the states within 0.1 eV of the edge.", "Spin–orbit coupling on its heavy atoms can change the masses markedly.", "The moments are held in their order, which a real crystal may have lost at 300 K. Another order, even of nearly the same energy, can halve or double a heavy mass.", "Values are capped at 50 mₑ. A heavier mass is only rough, and the interpolation's noise can make it far too light.", "Coordinates of k are in the reciprocal axes of the conventional cell.", "The remaining notes are on the crystal's structure and ground state.", "r²SCAN binds trivalent Yb too weakly, by about 0.6 eV for each Yb atom beyond its usual error, and divalent YbCl₂ by 0.4, in our tests against measurement. It also puts Yb's filled 4f levels too high, which narrows the gap of a compound of divalent Yb or closes it.", "Beside the open 4f shell of trivalent Ce, Eu or Yb, the gap in r²SCAN usually opens at the 4f levels, and was 4 to 8 times too narrow in our tests on five oxides.", "With spin–orbit coupling a gap in r²SCAN is usually too narrow, so it needn't be nearer the real one than the gap without.", "r²SCAN can choose the wrong magnetic order, or give one to a crystal that really has none."], "caution": "Some of these results are doubtful; see the notes after them.", "values": {"electron_mass_mₑ": "over 50", "electron_masses_by_direction_mₑ": {"at 7° from c": "over 50", "at 7° from the normal to the bc plane": "over 50", "along b": "over 50"}, "electron_density_of_states_mass_mₑ": 26, "effective_density_of_conduction_states_at_300_K_per_cm3": 3.3e+21, "conduction_bottom_at": "zone-boundary point k = (0, 0, 0.5)", "distance_to_the_next_conduction_band_of_its_spin_eV": 0.0, "hole_mass_mₑ": 20, "hole_masses_by_direction_mₑ": {"along c": 6.9, "normal to the bc plane": "over 50", "along b": "over 50"}, "hole_density_of_states_mass_mₑ": 12, "effective_density_of_valence_states_at_300_K_per_cm3": 1e+21, "valence_top_at": "zone-boundary point k = (0.5, 0, 0)", "distance_to_the_next_valence_band_of_its_spin_eV": 0.02}, "structure": {"cell": {"a": 5.475, "b": 19.483, "c": 6.79, "beta": 106.48}, "sites": [["Sr", "2e", 0.2476, 0.25, 0.2725], ["Yb", "4f", 0.3009, 0.0398, 0.615], ["Yb", "4f", 0.35, 0.6587, 0.0259], ["Si", "2e", 0.0686, 0.25, 0.7669], ["Si", "4f", 0.1981, 0.0619, 0.0956], ["Si", "4f", 0.2301, 0.6354, 0.5034], ["O", "2a", 0, 0, 0], ["O", "2e", 0.3602, 0.25, 0.9129], ["O", "2e", 0.8694, 0.25, 0.9045], ["O", "4f", 0.0238, 0.1832, 0.6141], ["O", "4f", 0.0461, 0.131, 0.1177], ["O", "4f", 0.1027, 0.5621, 0.5297], ["O", "4f", 0.3701, 0.0744, 0.937], ["O", "4f", 0.3779, 0.034, 0.3143], ["O", "4f", 0.3768, 0.6734, 0.7142], ["O", "4f", 0.4137, 0.6291, 0.3521]], "relaxed_in": "r²SCAN", "starting_structure": "a calculated one from the Materials Project"}, "ground_state": {"method": "r²SCAN", "program": "dft", "energy_above_hull_meV_per_atom": 1, "magnetic_order": "antiferromagnetic", "kind_of_order_is_decided_in_this_method": false}, "notes_on_the_results": {"notes": ["Electrons, whose edge lies at the zone-boundary point k = (0, 0, 0.5): 63 mₑ at 7° from c, 530 at 7° from the normal to the bc plane and 2800 along b, with a harmonic mean of 170. Their density-of-states mass, with all bands and valleys, is 25.9 mₑ. At the edge's own wavevector, the next band of its spin lies 0.01 eV higher. Among the states within 0.1 eV of the edge, that vertical distance falls to zero.", "Holes, whose edge lies at the zone-boundary point k = (0.5, 0, 0): 6.91 mₑ along c, 200 normal to the bc plane and 5400 along b, with a harmonic mean of 20.0. Their density-of-states mass, with all bands and valleys, is 12.0 mₑ. At the edge's own wavevector, the next band of its spin lies 0.04 eV lower. Among the states within 0.1 eV of the edge, that vertical distance falls to about 0.02 eV.", "The remaining notes are on the crystal's structure and ground state.", "The magnetic order is undecided, since the lowest states are too close to rank with confidence.", "The ground state's band edges weren't searched for again with spin–orbit coupling, so its gap with that may be too wide."], "on_the_method": {"known_error": "We have no test on magnets or on bands as narrow as its electrons' and holes', whose masses depend strongly on the functional, and whose real carriers often hop as small polarons."}}, "run_times": {"this_property": ["r²SCAN single point with band energies, 7 runs (54 atoms, 60 k-points, spin-polarised): from 2.1 min (bands at 1 k-point) to 8.9 min (bands at 160 k-points) on 16 vCPUs (AMD EPYC), summing to 40 min.", "BoltzTraP2, band interpolation and Boltzmann transport (54 atoms, 36 bands, 53 irreducible k-points): 6 s on 4 vCPUs (AMD EPYC).", "Together these used 11 vCPU-hours."]}}